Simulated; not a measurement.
{"formula": "MnInZrF7", "space_group": "Cmcm", "property": "band gap and magnetic moments under pressure", "method": {"name": "r²SCAN+U (U = 1.7 eV on Mn), from cells of slightly less and more volume with the shape and atoms relaxed, at 0 K", "program": "dft", "known_error": "In our tests of r²SCAN on nine mostly stiff crystals without moments, the gap's dE/d ln V was on average 1.0 eV from the measured one and its dE/dP 7 meV per GPa, though a soft crystal's error per GPa can be many times that, and those tests say nothing of a magnet's slopes."}, "notes": ["The remaining notes are on the crystal's structure and ground state.", "In our tests on five chlorides and bromides, the gap in r²SCAN with a U was up to 1.5 eV too narrow. We have tested no fluoride, whose gap may be several eV too narrow.", "r²SCAN+U can choose the wrong magnetic order, or give one to a crystal that really has none."], "caution": "Some of these results are doubtful; see the notes after them.", "structure": {"cell": {"a": 6.68, "b": 10.944, "c": 8.29}, "sites": [["Mn", "4c", 0, 0.3082, 0.25], ["In", "4a", 0, 0, 0], ["Zr", "4c", 0, 0.6904, 0.25], ["F", "4c", 0, 0.5042, 0.25], ["F", "8f", 0, 0.3003, 0.506], ["F", "8g", 0.1825, 0.848, 0.25], ["F", "8g", 0.1975, 0.141, 0.25]], "relaxed_in": "r²SCAN+U (U = 1.7 eV on Mn)", "starting_structure": "a calculated one from the Open Quantum Materials Database"}, "values": {"gap_slope_with_pressure_meV_per_GPa": -52.3, "gap_slope_with_log_volume_eV": 3.5, "least_direct_gap_slope_with_log_volume_eV": null, "log_moment_slope_with_log_volume": 0.01, "hydrostatic_bulk_modulus_GPa": 67.0}, "ground_state": {"method": "r²SCAN+U", "program": "dft", "energy_above_hull_meV_per_atom": 12, "band_gap_eV": 4.34, "magnetic_order": "antiferromagnetic", "kind_of_order_is_decided_in_this_method": false}, "notes_on_the_results": {"notes": ["With 2% less and more volume (steps of 0.02 in ln V), and the shape and atoms relaxed, in the same magnetic order, the pressure changes by +1.41 and −1.27 GPa, which is a bulk modulus of 67.0 GPa. Each 1% of volume changes a by 0.24%, b by 0.50% and c by 0.26%.", "The r²SCAN+U gap changes by −71 meV when squeezed and by +69 meV when stretched, so dE/d ln V is 3.50 eV and dE/dP is −52.3 meV per GPa.", "The least direct gap changes by −66 meV when squeezed and by +53 meV when stretched. Those make no single slope. The squeezed side alone gives a dE/d ln V of 3.32 eV and the stretched side 2.67, and neither counts as a result.", "The integral of the spin density's size, which is 0.50 μB per atom, changes by −0.02% when squeezed and by +0.02% when stretched, so d ln m/d ln V is 0.01.", "The remaining notes are on the crystal's structure and ground state.", "The magnetic order is undecided, since the lowest states are too close to rank with confidence."]}, "run_times": {"this_property": ["r²SCAN+U relaxation in a fixed cell, 9 runs (40 atoms, 72 k-points, spin-polarised): from 42 s (1 step) to 2.4 min (8 steps) on 16 vCPUs (AMD EPYC), summing to 14 min.", "r²SCAN+U single point with band energies, 3 runs (40 atoms, 72 k-points, bands at 80 k-points, spin-polarised): 81 s to 1.8 min each on 16 vCPUs (AMD EPYC), summing to 4.7 min.", "Together these used 4.9 vCPU-hours."]}}